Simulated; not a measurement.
{"step": "O–H → bare O + H in a nearby bond", "site": "a dangling bond on O, backed by one Ge", "place": "1.8 Å into the amorphous GeO₂ from interface 1, Ge(110) under GeO₂", "stack": "GeO₂ on Ge(110)", "model": "The clean cell has 202 atoms and is 11.4 × 12.0 Å in the plane. It repeats 16 Å of Ge and 12 Å of amorphous GeO₂, with no vacuum. In the plane the Ge has r²SCAN's lattice constant (a = 5.677 Å). The film is one small, fully bonded network of about 3.7 g/cm³, which stands in for the glass. The channel's atoms with one, two and three bonds to O number 10, 0 and 1 at interface 1, and 10, 0 and 1 at interface 2. The cell is one of 48 networks that were annealed by switching bonds under a model of springs, with four H atoms on chosen sorts of site. The learned potential PET-MAD relaxed the lowest, and r²SCAN chose among eight for a low energy, a clean gap, a small field in the channel and a usual density. The cell was aged until 47 anneals and pushes with PET-MAD proposed nothing that r²SCAN put 0.01 eV lower. r²SCAN then relaxed its atoms and its period. A real interface has many local structures, and this is only one.", "method": "Plane-wave PAW DFT in our DFT code, with waves that fade out about a cutoff of 510 eV and end at 561, the one k-point (¼, ¼, ¼) and 0.01 eV of Gaussian smearing. A model of springs sketched routes for this step, with its possible partners and the sides from which they meet. A learned potential followed those, and proposed 3 routes. The meta-GGA r²SCAN took a single point at each one's top, and relaxed the ends of each, with all atoms free in a fixed lattice. It ran a climbing-image nudged elastic band of five inner images on 1 of them. The screened hybrid HSE06 then relaxed that route's ends and band again. The values in the double range-separated hybrid HISS are single points on HSE06's structures. The values in the GGA RPBE are single points on r²SCAN's structures. The periodic images of each stage's fitted dipole are removed by this study's own model of layered dielectrics. Every functional's start, top and end were solved with a search for lower electronic states. This is one step at one site of one model, and another mechanism can be lower. The energies have no vibrations, tunnelling or temperature.", "known_errors": "Against 10 measured activation energies of H₂'s reaction with dangling bonds and of the H's loss, with zero-point terms, HSE06 was 0.35 eV off on average (16% of their size). That missed our marks, but beat predicting no change between like cases. The others' mean misses were: HISS 0.36 eV (17%), r²SCAN 0.39 eV (18%). At the Si and Ge of a channel, its barriers counted from H₂ in the gas were on average 0.33 eV too low (21%), and its energies to free an H atom 0.48 eV too high (18%). Some of the measured barriers count from H₂ dissolved in the oxide, which could move that first error by 0.1 eV (6%) either way. Those are all in Si, SiGe, SiC or SiO₂, and no other material's, passivant's or step's energy was checked. In 162 cases drawn at random, a wider search from another seed found a top over 0.1 eV lower in r²SCAN for 11, by up to 1.05 eV (65% of its barrier). In 124 cases, VASP's r²SCAN barrier on the same structures differed by 0.01 eV on average (0.9%).", "notes": ["In HSE06 O101 doesn't end bare, but bonded to Ge93 too."], "conventions": "The reaction energy is the end's less the start's. Each is this route's own local minimum, with the reactants or the products side by side, and their lowest form can lie well under it. Atoms keep their numbers in the clean stack, but for added ones and the site's own H, which follow those, and z runs across the layers. Each near atom is given in one periodic image, so a bond may cross the cell's edge. An IAO charge is an atom's charge in our DFT code's intrinsic atomic orbitals.", "bonds_in_HSE06": {"broken": ["Ge83–Ge93", "Ge92–Ge93", "O101–H203"], "formed": ["Ge92–H203", "Ge93–O101", "Ge93–H203"]}, "barrier_eV": {"HSE06": 3.07, "HISS": 3.34, "r²SCAN": 2.86, "RPBE": 2.77}, "reverse_barrier_eV": {"HSE06": 0.87, "HISS": 0.94, "r²SCAN": 0.83, "RPBE": 0.78}, "reaction_energy_eV": {"HSE06": 2.2, "HISS": 2.4, "r²SCAN": 2.02, "RPBE": 2.0}, "agreement_of_the_functionals": {"spread_of_the_barrier": "0.57 eV, or 19% of HSE06's barrier", "all_give_the_reaction_energy_one_sign": true}, "paths": {"HSE06": {"distance_along_it_angstrom": [0.0, 0.6, 1.39, 2.08, 2.72, 3.51, 4.37], "uncorrected_energy_eV": [0.0, 0.04, 0.48, 1.52, 3.07, 2.42, 2.2], "lengths_angstrom": {"Ge83–Ge93": [2.48, 2.5, 2.5, 2.5, 2.68, 2.88, 3.04], "Ge92–Ge93": [2.45, 2.45, 2.49, 2.66, 2.85, 3.07, 3.05], "Ge92–H203": [2.7, 2.64, 2.42, 2.1, 1.68, 1.6, 1.65], "Ge93–O101": [3.1, 2.78, 2.54, 2.32, 2.04, 1.82, 1.78], "Ge93–H203": [3.26, 3.11, 2.63, 2.07, 1.76, 1.69, 1.66], "O101–H203": [0.98, 0.98, 0.97, 0.98, 1.48, 2.2, 2.6]}}, "r²SCAN": {"distance_along_it_angstrom": [0.0, 0.76, 1.43, 2.04, 2.75, 3.57, 4.43], "uncorrected_energy_eV": [0.0, 0.07, 0.5, 1.31, 2.86, 2.21, 2.03], "lengths_angstrom": {"Ge83–Ge93": [2.49, 2.51, 2.51, 2.51, 2.69, 2.91, 3.04], "Ge92–Ge93": [2.45, 2.45, 2.5, 2.64, 2.85, 3.08, 3.06], "Ge92–H203": [2.71, 2.62, 2.43, 2.14, 1.68, 1.6, 1.64], "Ge93–O101": [3.04, 2.7, 2.56, 2.36, 2.05, 1.82, 1.79], "Ge93–H203": [3.25, 3.05, 2.63, 2.13, 1.77, 1.69, 1.66], "O101–H203": [0.98, 0.98, 0.97, 0.98, 1.49, 2.22, 2.58]}}}, "hydrogen's_vibrations_in_r²SCAN": {"moving_atoms_with_all_others_held": ["H203"], "harmonic_modes_per_cm": {"start": [683, 1015, 3253], "top": ["895i", 831, 1482], "end": [616, 995, 1834]}, "zero_point_energy_to_add_eV": {"barrier": {"H": -0.164, "D": -0.116}, "reverse_barrier": {"H": -0.07, "D": -0.05}, "reaction_energy": {"H": -0.093, "D": -0.066}}}, "rates": {"about": "Estimates as (kT/h) exp(−barrier/kT), with any zero-point term above, and with no entropy or tunnelling. They are for atoms that already lie as at that end, so the supply of a reactant isn't in them. A barrier under 0.15 eV has none, nor has a path with no top between its ends, or an end that is held or that lies over a dip. The isotope ratio is from the harmonic partition functions of the modes above. An error of 0.1 eV is a factor of 18 at 125 °C, and of 6 at 400 °C.", "forward at 125 °C": {"log10_per_second": {"HSE06": -23.9, "HISS": -27.3, "r²SCAN": -21.2, "RPBE": -20.1}, "spread_in_decades": 7.2, "rate_over_that_with_D_for_every_moving_H": 4.3}, "forward at 400 °C": {"log10_per_second": {"HSE06": -8.6, "HISS": -10.6, "r²SCAN": -7.0, "RPBE": -6.4}, "spread_in_decades": 4.2, "rate_over_that_with_D_for_every_moving_H": 2.5}, "reverse at 125 °C": {"log10_per_second": {"HSE06": 2.8, "HISS": 1.9, "r²SCAN": 3.3, "RPBE": 3.9}, "spread_in_decades": 2.0, "rate_over_that_with_D_for_every_moving_H": 2.0}, "reverse at 400 °C": {"log10_per_second": {"HSE06": 7.2, "HISS": 6.6, "r²SCAN": 7.5, "RPBE": 7.8}, "spread_in_decades": 1.2, "rate_over_that_with_D_for_every_moving_H": 1.6}}, "electrons_in_HSE06": {"gap of Ge, eV": 0.67, "start": {"iao_charges": {"H203": 0.38, "O101": -0.82, "Ge92": 0.41, "Ge93": 0.45}}, "top": {"iao_charges": {"H203": 0.12, "O101": -0.85, "Ge92": 0.46, "Ge93": 0.77}}, "end": {"iao_charges": {"H203": -0.11, "O101": -0.82, "Ge92": 0.61, "Ge93": 0.98}}}, "ends_in_HSE06": {"start": [{"atom": "H203", "bonds_angstrom": {"O101": 0.977}}, {"atom": "O101", "bonds_angstrom": {"H203": 0.977, "Ge119": 1.726}, "bond_angles_degrees": [115.9]}, {"atom": "Ge92", "bonds_angstrom": {"O199": 1.808, "Ge74": 2.392, "Ge86": 2.438, "Ge93": 2.45}, "bond_angles_degrees": [98.3, 107.6, 109.2, 112.0, 112.9, 116.8]}, {"atom": "Ge93", "bonds_angstrom": {"O178": 1.765, "Ge96": 2.437, "Ge92": 2.45, "Ge83": 2.482}, "bond_angles_degrees": [100.1, 108.1, 109.0, 112.6, 112.9, 113.5]}], "end": [{"atom": "H203", "bonds_angstrom": {"Ge92": 1.651, "Ge93": 1.663}, "bond_angles_degrees": [134.0]}, {"atom": "O101", "bonds_angstrom": {"Ge119": 1.745, "Ge93": 1.782}, "bond_angles_degrees": [116.1]}, {"atom": "Ge92", "bonds_angstrom": {"H203": 1.651, "O199": 1.748, "Ge74": 2.409, "Ge86": 2.445}, "bond_angles_degrees": [89.3, 102.3, 108.9, 113.1, 116.4, 121.4]}, {"atom": "Ge93", "bonds_angstrom": {"H203": 1.663, "O178": 1.727, "O101": 1.782, "Ge96": 2.425}, "bond_angles_degrees": [97.1, 98.1, 98.8, 103.7, 104.1, 146.3]}]}, "near_atoms_in_HSE06_angstrom": {"start": {"H203": [0.5, 0.43, 1.51], "O101": [-0.2, -0.11, 1.92], "Ge92": [0.04, 1.29, -1.01], "Ge93": [-1.47, -0.63, -0.86], "O199": [1.2, 1.38, 0.38], "O178": [-2.69, -0.31, 0.37], "Ge119": [0.28, -1.67, 2.49], "Ge96": [-0.31, -2.75, -0.52], "H97": [3.18, -0.98, 0.39], "O200": [0.31, -2.83, 1.16], "Ge74": [1.33, 1.12, -3.02], "Ge86": [-1.63, 3.06, -0.92], "Ge103": [2.63, 2.25, 0.97], "Ge129": [-3.35, 1.15, 1.04], "O137": [-2.72, 2.66, 0.42], "O139": [1.89, -1.72, 3.14], "Ge83": [-2.92, -0.86, -2.86], "O157": [3.4, 1.05, 2.04], "Ge76": [1.16, -2.86, -2.61], "O173": [-0.74, -1.95, 3.88], "O133": [-3.1, 1.26, 2.75], "O177": [-2.91, -2.46, 2.38], "O135": [2.17, 3.4, 2.21], "Ge80": [2.63, 3.17, -2.89], "Ge88": [-0.39, 5.17, -0.82], "Ge126": [-2.45, -2.13, 4.03]}, "top, those over 0.1 Å from the start": {"H203": [0.0, 0.0, 0.0], "O101": [-0.39, -0.56, 1.31], "Ge92": [0.12, 1.38, -0.96], "Ge93": [-1.44, -0.94, -0.39], "O199": [1.07, 1.96, 0.43], "O178": [-2.9, -0.27, 0.27], "Ge119": [0.19, -1.84, 2.33], "Ge96": [-0.26, -3.08, -0.49], "O200": [0.3, -3.22, 1.2], "Ge86": [-1.7, 2.97, -0.94], "Ge103": [2.67, 2.39, 0.99], "Ge129": [-3.45, 1.18, 1.06], "O139": [1.8, -1.71, 3.01], "Ge83": [-2.77, -0.88, -2.71], "O157": [3.33, 1.13, 2.07], "O173": [-0.75, -1.84, 3.81], "O177": [-2.83, -2.52, 2.32], "O135": [2.39, 3.65, 2.17], "Ge88": [-0.4, 5.06, -0.82]}, "end, those over 0.1 Å from the start": {"H203": [-0.36, 0.0, -1.02], "O101": [-0.37, -0.52, 1.53], "Ge92": [0.19, 1.56, -1.0], "Ge93": [-1.26, -0.92, 0.04], "O199": [1.15, 1.6, 0.46], "O178": [-2.74, -0.04, 0.19], "Ge119": [0.26, -1.88, 2.43], "Ge96": [-0.22, -3.05, -0.46], "O200": [0.39, -3.19, 1.24], "Ge129": [-3.43, 1.3, 1.08], "O137": [-2.77, 2.81, 0.49], "Ge83": [-2.74, -0.99, -2.61], "O177": [-2.82, -2.47, 2.3], "O135": [2.3, 3.52, 2.21]}}, "run_times": ["r²SCAN relaxation in our DFT code (202 atoms): 109 s on 16 vCPUs (AMD EPYC).", "r²SCAN single point with a search for lower states in our DFT code, 4 runs (202 atoms): 102 to 415 s each on 32 vCPUs (AMD EPYC, Intel Xeon).", "sketches of the reaction's routes from a model of springs: 4 s on 2 vCPUs (AMD EPYC).", "searches for saddles and their ends with a learned potential, and not DFT (202 atoms): 31 s on one shared H100.", "r²SCAN single point in our DFT code, 3 runs (202 atoms): 80 to 128 s each on 16 vCPUs (Intel Xeon).", "r²SCAN relaxation of a reaction's end in our DFT code, 6 runs (202 atoms): 99 to 246 s each on 16 vCPUs (AMD EPYC, Intel Xeon, Intel Xeon 6975P-C).", "r²SCAN elastic band in our DFT code (202 atoms): 626 s on 32 vCPUs (Intel Xeon).", "HSE06 relaxation in our DFT code (202 atoms): 318 s on 32 vCPUs (AMD EPYC).", "HSE06 single point with a search for lower states in our DFT code (202 atoms): 50 s on one H200.", "HSE06 relaxation of a reaction's end in our DFT code, 2 runs (202 atoms): 289 to 629 s each on 32 vCPUs (AMD EPYC, Intel Xeon).", "HSE06 elastic band in our DFT code (202 atoms): 3,883 s on 32 vCPUs (AMD EPYC).", "HSE06 single point with a search for lower states in our DFT code, 3 runs (202 atoms): 805 to 1,175 s each on 32 vCPUs (AMD EPYC).", "HISS single point with a search for lower states in our DFT code, 3 runs (202 atoms): 873 to 2,401 s each on 32 vCPUs (AMD EPYC, Intel Xeon).", "HISS single point with a search for lower states in our DFT code (202 atoms): 68 s on one H200.", "RPBE single point with a search for lower states in our DFT code, 4 runs (202 atoms): 88 to 272 s each on 32 vCPUs (AMD EPYC, Intel Xeon).", "r²SCAN displacements of hydrogen in our DFT code, 3 runs (202 atoms): 355 to 537 s each on 16 vCPUs (AMD EPYC 9755, Intel Xeon, Intel Xeon 6975P-C)."]}